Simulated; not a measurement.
{"what": "Modifying a surface, as before an etch: added HF, on diamond(100)-(2×1), with one H on each dimer atom", "coverage": "2 HF molecules in the cell, which is 2.0 per nm², or 1/8 for each (1×1) cell of the unreconstructed face", "series": "The coverage changes, through 1, 2, 3, 4 and 6 in the cell.", "method": "Plane-wave PAW DFT in our DFT code, with a smooth cutoff centred on 570 eV, a Γ-centred 3×3 mesh, a dipole correction, and Gaussian smearing of 0.02 eV, extrapolated to zero. Slabs and gases were relaxed in r²SCAN+rVV10. RPBE, rev-vdW-DF2 and HSE06 are single points on the r²SCAN+rVV10 structures and lattice, and of those only rev-vdW-DF2 has dispersion. The cell keeps the untreated lattice, so a modified layer can be strained. Energies have no zero-point, thermal or spin–orbit terms, and none is a barrier. Each slab's energy had a search for lower electronic states, spin-polarised ones included (a lighter one in HSE06). Each gas is the lowest of a few shapes, in each functional's own lowest spin, which needn't be the measured ground state.", "starting_surface": "C₁₂₈H₃₂, over 101.2 Å². The slab was cut from the bulk crystal, with 8 atomic layers and a back of H-ended dimers. The lowest 3 layers and their H are held.", "search": "Basin hopping with short anneals, on the learned potentials PET-MAD-XS and PET-MAD-S (1.6), which have no spin, tried 4,743 structures, with the added atoms on the surface, in its bonds and beneath it. From the lowest, 400 more were tried on another learned potential. The lowest structures with other added elements were also tried here, first on a learned potential. The surface's own atoms could move, but none was added or lost. A structure didn't count if a molecule had come off (but for a hydride that hydrogen bonds hold), if two like added atoms had bonded, if one lay among the held atoms, or if it stood over 6 Å above the starting top. DFT calculated 18 of them and relaxed 10, with PET-MAD-S choosing the optimiser's steps. The lowest in this cell needn't be the real surface's form, nor one that it can reach.", "known_errors": "This kind's check against measurements passed for structures, and missed for energies and levels. In r²SCAN+rVV10, 25 bond lengths of adatoms on metals, Si and Ge were off by a mean 1.3% (0.03 Å), and the commonest site was right in all 30 layers, though for I on Ni(100) the lowest structure was a rebuilt one, and not the measured overlayer. It overbound H, O, Cl and I on metals by a mean 12% of the bond to the free atom (0.41 eV in 14 cases, against a mark of 8%), and by 28% in the four with a halogen. On those 14, rev-vdW-DF2 erred by 12% and RPBE by 5%. They take the lowest calculated coverage, which can be below the measured one. In r²SCAN+rVV10, eight changes of a work function, ionisation energy or electron affinity were off by a mean 38% (0.51 eV, against a mark of 25%), and 11 of 12 measured signs were right. The largest error was 87% (2.6 eV), for O on diamond, where the search found a rebuilt layer that the real surface needn't have. No binding energy was checked on a semiconductor. Against nine measured enthalpies of reactions among main-group gases, the bare electronic energies were off by a mean 2% (0.16 eV) in r²SCAN+rVV10, 8% in RPBE, 5% in rev-vdW-DF2 and 2% in HSE06. Against four of tungsten's fluorides, which also lack spin–orbit coupling, r²SCAN+rVV10 overbound by a mean 7% (0.9 eV). Removal energies haven't been checked against measurements, and aren't etch rates. They can jump by several eV between coverages, with how well the hole heals. Of about 1,600 whose remaining atoms another calculation also reached, a fifth were over 10% lower with the rest in its lowest known form. RPBE's removal energies can be far below the others'. In one test each on Si, TiN and HfO₂, relaxing the slabs in RPBE at its own volume raised them by 1, 5 and 19% (up to 0.65 eV), which closed under a fifth of that difference. A second search, twice as hard and from another seed, ended over 0.05 eV a cell above or below the first in 3 of 78 plain overlayers, and in 33 of 76 rebuilt layers. Those 33 differed by a median 3% of the mean reaction energy (0.04 eV), and four by over 10%. On the same structures and one k-point, VASP differed from our DFT code by a mean 0.7% in both 173 reaction energies (0.01 eV) and 100 removal energies (0.03 eV). Lower structures can still have been missed. A rebuilt layer's shift of levels depends on the structure that its search ended in, which all the methods share. In 76 such layers a second search moved it by a mean 22% (0.24 eV) in r²SCAN+rVV10, and by up to 2 eV, with a change of sign. It moved 78 plain overlayers' shifts by a mean 4%, and seven of those by 0.05 to 0.5 eV.", "lowest_structure_in_r²SCAN+rVV10": "Back bonds broken in the cell: 1. Added atoms that lie beneath a neighbour, other than H on N, O or a halogen: 0. Still whole: 1 of the 2 HF. A whole HF that only dispersion holds didn't count, and would probably be lower.", "reaction_energies_eV (negative is downhill)": [{"reaction": "HF(g) → HF(surface, split or whole)", "mean_from_the_starting_surface": {"r²SCAN+rVV10": 0.29, "RPBE": 0.77, "rev-vdW-DF2": 0.39, "HSE06": 0.51}, "methods_on_its_sign": "they agree", "mean_from_1_to_2_in_the_cell": {"r²SCAN+rVV10": -0.4, "RPBE": -0.15, "rev-vdW-DF2": -0.35, "HSE06": -0.27}}], "taking_off_an_atom": {"about": "The energy to take one atom of the surface into the gas, alone or with ligands from within 5 Å. PET-MAD-S ranked up to 12 unlike atoms that have enough within that reach, mostly with only their own and the nearest others, and DFT relaxed what the easiest of those left behind. That had no further search, so each value is an upper bound on its reaction's energy in this cell. A lone atom was taken from a modified site. Bonds and moves are net changes, since a like atom can drop into the hole. Only these products were tried.", "from_this_surface": [{"leaves_as": "CH₂(g)", "its_unpaired_electrons_in_r²SCAN+rVV10": 2, "energy_eV": {"r²SCAN+rVV10": 5.91, "RPBE": 5.06, "rev-vdW-DF2": 5.95, "HSE06": 6.19}, "methods_on_the_sign": "they agree", "bonds_cut": {"C–C": 2}, "its_ligands": "It had 2 of its 2 ligands already.", "atoms_tried": 12, "largest_move_of_the_rest_Å": 2.06}, {"leaves_as": "CF₂(g)", "its_unpaired_electrons_in_r²SCAN+rVV10": 0, "energy_eV": {"r²SCAN+rVV10": 5.72, "RPBE": 4.78, "rev-vdW-DF2": 5.48, "HSE06": 5.82}, "methods_on_the_sign": "they agree", "bonds_cut": {"C–C": 3, "F–H": 1}, "net_bonds_gained_by_the_rest": {"C–H": 1}, "its_ligands": "It had 1 of its 2 ligands, and took 1 from other atoms.", "atoms_tried": 8, "largest_move_of_the_rest_Å": 2.13}], "from_the_starting_surface": [{"leaves_as": "CH(g)", "its_unpaired_electrons_in_r²SCAN+rVV10": 1, "energy_eV": {"r²SCAN+rVV10": 10.74, "RPBE": 10.02, "rev-vdW-DF2": 10.79, "HSE06": 11.13}, "methods_on_the_sign": "they agree", "bonds_cut": {"C–C": 3}, "its_ligands": "It had 1 of its 1 ligand already.", "atoms_tried": 3, "largest_move_of_the_rest_Å": 0.38}]}, "the_modified_layer": {"about": "All in r²SCAN+rVV10, as means over each group. For the surface's own atoms, two numbers are the values before and after the modification. Bonds are judged by distance. A back bond joins two of the starting surface's atoms, other than H and terminal groups, and counts as broken once it's 25% longer or another atom has gone into it. ICOHP (more negative for a stronger covalent bond, and not a bond energy) and the bond order ICOBI come from our DFT code's own, still provisional projection, and compare only between bonds of the same elements. Bader's charges are left out where their basins are in doubt. Löwdin's depend on the projection, and show only trends.", "added_atoms": [{"atoms": "1 F, bonded to 1 C", "height_over_those_Å": 1.33, "Bader_charge_e": -0.69, "Löwdin_charge_e": -0.3, "F–C": {"length_Å": 1.432, "ICOHP_eV": -10.26, "ICOBI": 0.79}}, {"atoms": "1 F, bonded to 1 H", "height_over_those_Å": 0.56, "Bader_charge_e": -0.77, "Löwdin_charge_e": -0.48, "F–H": {"length_Å": 0.937, "ICOHP_eV": -9.35, "ICOBI": 0.67}}, {"atoms": "1 H, bonded to 1 F", "height_over_those_Å": -0.56, "Bader_charge_e": 0.74, "Löwdin_charge_e": 0.49, "H–F": {"length_Å": 0.937, "ICOHP_eV": -9.35, "ICOBI": 0.67}}, {"atoms": "1 H, bonded to 1 C", "height_over_those_Å": 0.43, "Bader_charge_e": 0.0, "Löwdin_charge_e": 0.18, "H–C": {"length_Å": 1.073, "ICOHP_eV": -9.25, "ICOBI": 0.9}}], "lowest_and_highest_added_atom_over_the_starting_top_Å": [-0.52, 2.01], "mean_distance_to_the_nearest_like_added_atom_Å": {"H": 3.85, "F": 2.6}, "the_surface's_atoms": [{"atoms": "1 C, bonded to 1 F of the added atoms", "rise_Å": -0.03, "Bader_charge_e": [0.01, 0.45], "change_of_Löwdin_charge_e": 0.45, "back_bonds_an_atom": {"before": 3.0, "kept": 3.0}, "kept_back_bonds": {"to": "C", "length_Å": [1.566, 1.562], "ICOHP_eV": [-10.07, -10.39], "ICOBI": [0.961, 0.951]}}, {"atoms": "1 C, bonded to 1 H of the added atoms", "rise_Å": 0.07, "Bader_charge_e": [0.01, 0.03], "change_of_Löwdin_charge_e": -0.16, "back_bonds_an_atom": {"before": 3.0, "kept": 2.0, "broken": 1.0}, "kept_back_bonds": {"to": "C", "length_Å": [1.538, 1.53], "ICOHP_eV": [-10.65, -10.71], "ICOBI": [0.973, 0.981]}}], "broken_back_bonds_in_the_cell": 1, "held_by_hydrogen_bonds_alone": {"HF": 1}}, "levels_eV": {"about": "The edges are the highest filled and lowest empty levels on the mesh, from the vacuum over the top face. The whole slab's are often states of its untreated back, so the upper half's take only levels with a third or more of their weight above about the starting slab's middle, and can jump by 1 eV or more as a level crosses that share. They are a thin slab's, which may be surface states, and aren't the bulk's ionisation energy or electron affinity.", "edges": {"r²SCAN+rVV10": {"before": {"whole_slab": [-4.39, -0.44], "upper_half": [-4.39, -0.44]}, "after": {"whole_slab": [-5.15, -1.19], "upper_half": [-5.15, -0.71]}}, "HSE06": {"before": {"whole_slab": [-4.87, -0.55], "upper_half": [-4.87, -0.55]}, "after": {"whole_slab": [-5.66, -1.32], "upper_half": [-5.66, -0.82]}}}, "rise_of_the_vacuum_level_over_the_held_atoms'_potential": {"r²SCAN+rVV10": 0.75, "RPBE": 0.73, "rev-vdW-DF2": 0.73, "HSE06": 0.77}}, "other_structures": {"others_that_r²SCAN+rVV10_relaxed_to_within_0.01_to_0.2_eV_a_cell": 4}, "structure": {"about": "Relaxed in r²SCAN+rVV10, in Cartesian Å, and without its 80 deepest atoms.", "cell": [[10.062, 0.0, 0.0], [0.0, 10.062, 0.0], [0.0, 0.0, 28.0]], "added": ["F 3.63 7.58 12.14", "H 4.18 8.09 11.59", "F 5.06 8.89 10.42", "H 2.51 5.23 9.61"], "others": ["H 10.05 8.79 10.15", "H 7.55 8.79 10.14", "H 5.05 6.35 10.13", "H 7.55 3.76 10.13", "H 2.52 3.66 10.12", "H 0.01 3.76 10.12", "H 5.02 3.77 10.12", "H 10.05 6.32 10.12", "H 7.55 6.31 10.11", "H 2.52 1.40 10.10", "H 7.54 1.28 10.10", "H 0.01 1.28 10.10", "H 5.02 1.28 10.10", "H 2.50 8.29 10.08", "H 2.52 6.83 10.06", "H 2.51 9.90 9.64", "C 2.51 8.92 9.21", "C 2.51 6.22 9.18", "C 0.00 8.38 9.13", "C 7.55 8.37 9.13", "C 7.55 3.34 9.12", "C 0.00 6.74 9.11", "C 0.00 3.34 9.11", "C 5.03 3.34 9.11", "C 5.03 6.74 9.11", "C 7.55 6.75 9.11", "C 7.55 1.72 9.10", "C 5.03 1.72 9.10", "C 0.00 1.72 9.10", "C 5.03 8.36 9.09", "C 2.52 3.32 9.09", "C 2.52 1.75 9.07", "C 1.26 8.79 8.33", "C 3.77 8.79 8.33", "C 8.80 8.74 8.32", "C 6.29 8.74 8.32", "C 8.80 3.71 8.31", "C 3.77 6.35 8.31", "C 1.26 6.35 8.31", "C 6.29 3.71 8.31", "C 1.25 3.70 8.29", "C 8.81 6.40 8.29", "C 3.78 3.70 8.29", "C 6.29 6.40 8.29", "C 6.29 1.37 8.29", "C 8.80 1.37 8.29", "C 3.78 1.38 8.27", "C 1.25 1.37 8.27", "C 8.80 0.01 7.49", "C 8.80 5.04 7.49", "C 6.29 0.01 7.49", "C 6.29 5.04 7.49", "C 1.24 0.02 7.47", "C 3.79 0.02 7.47", "C 1.24 5.03 7.47", "C 3.79 5.02 7.47", "C 1.30 7.59 7.37", "C 3.73 7.58 7.37", "C 8.81 7.59 7.32", "C 6.28 7.58 7.31", "C 8.80 2.56 7.31", "C 6.29 2.56 7.30", "C 1.25 2.56 7.30", "C 3.78 2.56 7.29", "C 7.55 0.01 6.57", "C 7.55 5.04 6.57", "C 2.51 0.01 6.56", "C 2.51 5.03 6.56", "C 10.06 0.01 6.56", "C 5.04 0.01 6.56", "C 5.04 5.03 6.56", "C 10.06 5.03 6.56", "C 0.02 7.58 6.48", "C 5.02 7.58 6.48", "C 2.52 7.58 6.48", "C 7.55 7.59 6.46", "C 7.55 2.56 6.45", "C 2.52 2.56 6.45", "C 5.04 2.56 6.45", "C 10.06 2.56 6.45"]}, "run_times": ["r²SCAN+rVV10 relaxation of the starting surface in our DFT code, with other functionals' single points (160 atoms): 915 s on 16 vCPUs (Intel Xeon).", "r²SCAN+rVV10 relaxations of a gas in our DFT code, with other functionals' single points, 4 runs (2 to 3 atoms): 308 to 1,851 s each on 8 vCPUs (AMD EPYC).", "relaxations with the treatment undone, on the learned potential PET-MAD-S (1.6): 56 s on 16 vCPUs (Intel Xeon 6975P-C).", "r²SCAN+rVV10 relaxations of the surfaces that products leave behind, in our DFT code, with other functionals' single points, 3 runs (158 to 161 atoms): 2,003 to 8,471 s each on 16 vCPUs (Intel Xeon).", "HSE06 single points in our DFT code, from r²SCAN+rVV10's states, 3 runs (158 to 161 atoms): 81 to 256 s each on one H100.", "a look for atoms to remove, on the learned potential PET-MAD-S (1.6): 74 s on 16 vCPUs (Intel Xeon).", "basin hopping on the learned potentials PET-MAD-XS and PET-MAD-S (1.6), 2 runs (164 atoms): 3,666 to 4,682 s each on 16 vCPUs (AMD EPYC).", "random changes to structures, with no calculation, 2 runs: 16 to 20 s each on 4 vCPUs (Intel Xeon).", "relaxations with a learned potential, and not DFT, 3 runs (164 atoms): 2 to 34 s each on one shared H100.", "r²SCAN+rVV10 relaxations of a coverage's candidates in our DFT code, with other functionals' single points (164 atoms): 2,647 s on 16 vCPUs (Intel Xeon)."]}